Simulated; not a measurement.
{"material": "amorphous Ni₆₃Zr₃₇", "nominal_atomic_percent": {"Ni": 63.0, "Zr": 37.0}, "how_its_cells_were_made": "The learned potential PET-MAD-S 1.6 cooled 6 melts of about 100 atoms (starting temperature 1900 to 2100 K) at 15 to 16 K/ps, with its pressure corrected to DFT's, to 45% of their starting temperature, and then to 300 K in a few ps. VASP, in r²SCAN at one k-point, without spin, then relaxed each glass's atoms and volume at 0 K. So fast a quench leaves more disorder than a real glass has, and the composition may really crystallise or unmix.", "cell": "Number 6 of 6. One cell's values scatter about the glass's.", "atoms_in_the_cell": {"Ni": 63, "Zr": 37}, "structure": {"method": "A learned potential's quench, relaxed in r²SCAN by VASP.", "cubic_cell_side_angstrom": 11.383, "positions_angstrom": {"Ni": [[4.44, 7.47, 2.47], [10.99, 6.16, 6.22], [2.95, 4.35, 8.41], [10.75, 0.97, 4.82], [2.2, 5.82, 6.81], [7.54, 8.12, 8.45], [5.83, 6.82, 0.64], [7.43, 5.98, 10.27], [3.26, 2.82, 3.42], [7.7, 2.76, 5.09], [6.74, 5.9, 7.91], [8.11, 10.08, 1.8], [8.83, 4.57, 6.44], [7.41, 10.95, 10.95], [10.61, 3.82, 9.47], [3.06, 9.16, 5.57], [1.19, 4.86, 4.8], [3.08, 0.42, 5.28], [10.05, 9.92, 0.05], [8.89, 6.97, 5.48], [10.89, 1.76, 2.59], [5.26, 3.85, 4.48], [11.16, 2.78, 0.33], [0.64, 5.95, 9.06], [5.18, 8.21, 4.67], [1.43, 7.29, 5.04], [2.12, 2.13, 0.85], [6.9, 1.29, 8.7], [4.13, 10.36, 3.46], [4.58, 5.17, 6.83], [4.23, 0.82, 1.54], [6.48, 10.1, 3.7], [5.23, 2.81, 2.13], [2.69, 10.16, 0.92], [1.79, 6.34, 2.07], [8.89, 9.2, 3.97], [0.02, 10.41, 7.93], [7.15, 0.39, 6.41], [9.98, 4.21, 2.04], [1.19, 2.38, 4.71], [5.08, 10.27, 5.95], [4.89, 0.95, 7.16], [8.98, 1.79, 9.82], [8.0, 3.84, 8.8], [6.13, 5.46, 2.77], [0.56, 0.29, 0.6], [6.37, 4.46, 0.55], [6.71, 0.64, 1.97], [3.62, 9.41, 9.76], [2.98, 6.75, 9.1], [8.54, 5.37, 3.72], [2.32, 2.07, 8.53], [10.78, 8.54, 5.09], [0.69, 1.27, 6.87], [8.25, 5.93, 1.32], [9.59, 10.67, 6.2], [4.11, 3.04, 11.31], [0.61, 8.46, 1.19], [4.59, 2.5, 8.95], [5.45, 7.78, 9.82], [10.38, 8.25, 9.53], [9.57, 8.1, 1.6], [9.84, 8.44, 7.21]], "Zr": [[5.92, 10.28, 8.76], [7.57, 3.21, 2.61], [8.44, 0.42, 4.11], [9.29, 0.92, 0.81], [6.38, 1.97, 11.08], [10.24, 3.59, 4.57], [7.45, 9.09, 6.09], [1.09, 3.89, 2.39], [1.77, 4.13, 10.53], [3.95, 4.91, 1.6], [5.1, 5.07, 9.7], [9.41, 6.09, 8.39], [8.85, 4.01, 11.16], [0.17, 1.21, 9.55], [5.4, 1.19, 4.33], [2.82, 10.89, 7.68], [3.55, 5.99, 4.5], [2.28, 8.7, 3.08], [3.23, 2.94, 6.1], [0.45, 3.9, 7.34], [4.58, 7.74, 7.34], [10.78, 10.25, 2.64], [10.95, 6.4, 0.1], [9.28, 1.84, 7.14], [10.73, 6.68, 3.37], [7.92, 8.32, 11.0], [6.62, 5.87, 5.38], [6.27, 3.2, 7.08], [1.12, 8.03, 7.49], [3.43, 0.58, 10.49], [0.83, 10.43, 5.4], [1.01, 9.58, 10.31], [3.15, 7.49, 0.1], [5.33, 9.84, 0.99], [9.03, 10.52, 8.87], [7.2, 7.74, 2.84], [2.0, 0.61, 2.9]]}}, "density": {"method": "The volume that VASP's r²SCAN gave after the learned potential's quench.", "known_error": "Against 31 measured amorphous metals it was 3% high on average, and its root-mean-square error in a change was 9%.", "g_per_cm3": 7.96}, "resistivity": {"method": "Calculated by the Kubo–Greenwood formula, in r²SCAN without spin, by our plane-wave PAW DFT code, at 500 eV on a shifted 3×3×3 mesh. The formula's delta function is broadened to a half-width of 0.1 eV at 1/e of its height. The conductivity is averaged over the axes. The structure is VASP's relaxed one, with no thermal motion, so the temperature enters only by the Fermi function. Spin–orbit coupling, localisation beyond the cell, and a real sample's impurities, voids and surfaces are left out.", "known_error": "It narrowly missed our bar on 93 measured amorphous metals with under 40% of Mn, Fe and Co. It was about 10% low on average, and the root-mean-square error of the logarithm was 26% (32% among films), against 53% for one constant. By a split made afterwards, the 71 that are based on transition metals give 21% against 28%, with 83% of clearly different pairs in the right order, where our bar is 85%. All ten that measure over 300 µΩ cm came out at 0.4 to 0.7 of that. Only one of the 93 held nitrogen, and none was a boride or phosphide of an early transition metal.", "at_300_k_microohm_cm": 170.0, "at_other_broadenings_microohm_cm": {"0.05 eV": 169.0, "0.2 eV": 170.0, "0.4 eV": 167.0}, "notes_on_the_results": {"cautions": ["Among the checked alloys that were calculated at 100 to 200 µΩ cm, one constant did as well as this method (22%), so a small difference from another such alloy may not be real."]}}, "density_of_states": {"method": "Our sums over the same levels, in r²SCAN without spin, by our plane-wave PAW DFT code, each broadened by exp(−x²/s²) with s = 0.15 eV, and counting both spins.", "known_error": "It wasn't checked against measurements. A measured Sommerfeld coefficient is larger than the bare one, by the electrons' coupling to vibrations and spins.", "at_the_fermi_level_per_ev_and_atom": 0.73}, "run_times": ["r²SCAN ground state and Kubo–Greenwood sums in our DFT code (100 atoms): 267 s on 16 vCPUs (AMD EPYC)."]}